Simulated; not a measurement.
{"formula": "Mg5NiAu4", "space_group": "P4/mmm", "property": "electric field gradients and quadrupole couplings", "method": {"name": "r²SCAN", "program": "dft", "known_error": "These runs use's own PAW data, which differ from the ground state's."}, "notes": ["The gradients are for atoms at rest. Vzz is the tensor's principal value of largest size. A coupling is the size of eQVzz/h, for the isotope's tabulated quadrupole moment Q (Stone, IAEA, INDC(NDS)-0833, 2021). A site's number counts its element's sites in the structure's order.", "Spin–orbit coupling is left out, which can move the gradients at and beside Au. In our tests it moved some heavy elements' by next to nothing, and Bi's in Bi₂Se₃ by over half."], "caution": "Some of these results are doubtful; see the notes after them.", "values": {"sites": {"Mg1": {"Vzz_1e21_V_per_m2": -0.06, "asymmetry": 0.0, "isotope": "25Mg", "quadrupole_coupling_size_MHz": 0.292, "highest_NQR_line_MHz": 0.088}, "Mg2": {"Vzz_1e21_V_per_m2": 0.05, "asymmetry": 0.0, "isotope": "25Mg", "quadrupole_coupling_size_MHz": 0.246, "highest_NQR_line_MHz": 0.074}, "Mg3": {"Vzz_1e21_V_per_m2": 0.06, "asymmetry": 0.0, "isotope": "25Mg", "quadrupole_coupling_size_MHz": 0.281, "highest_NQR_line_MHz": 0.084}, "Ni": {"Vzz_1e21_V_per_m2": null}, "Au1": {"Vzz_1e21_V_per_m2": 2.55, "asymmetry": 0.0, "Vzz_axis": "along c", "isotope": "197Au", "quadrupole_coupling_size_MHz": 33.7, "highest_NQR_line_MHz": 16.8}, "Au2": {"Vzz_1e21_V_per_m2": -5.84, "asymmetry": 0.0, "Vzz_axis": "along c (towards a neighbouring Ni)", "isotope": "197Au", "quadrupole_coupling_size_MHz": 77.2, "highest_NQR_line_MHz": 38.6}}}, "structure": {"cell": {"a": 3.232, "c": 16.031}, "sites": [["Mg", "1a", 0, 0, 0], ["Mg", "2g", 0, 0, 0.207], ["Mg", "2g", 0, 0, 0.4113], ["Ni", "1d", 0.5, 0.5, 0.5], ["Au", "2h", 0.5, 0.5, 0.1043], ["Au", "2h", 0.5, 0.5, 0.3119]], "relaxed_in": "r²SCAN", "starting_structure": "a calculated one from the Alexandria database"}, "ground_state": {"method": "r²SCAN", "program": "dft", "energy_above_hull_meV_per_atom": 35, "magnetic_order": "none"}, "notes_on_the_results": {"notes": ["In 10²¹ V/m², Vzz comes out as +0.14 (asymmetry 0.00) at Ni. That isn't given as a value, since it changes much with the k-points.", "At Au1, a coarser mesh of k-points changes the gradient by 13%.", "At Au2, a coarser mesh of k-points changes the gradient by 6%.", "By Löwdin's projections in the DFT code, Au1's d orbitals hold 9.83 electrons, and dxy + dx²−y² − (dxz + dyz)/2 − dz² is 0.00, with z along the axis of Vzz; Au2's d orbitals hold 9.83 electrons, and dxy + dx²−y² − (dxz + dyz)/2 − dz² is +0.01, with z along the axis of Vzz. These counts move charge from anions to cations, so they compare only between sites with like neighbours, and to about 0.03 electron. A positive imbalance makes Vzz more positive, but uneven p orbitals, which aren't counted, often outweigh it.", "The gradient at Au1 and Au2 is less sure than the known error says. Those of linear gold(I) were 11 to 38% too small, and those of square-planar gold(III) up to 1.9 mm/s off, most of all where the measured one is near zero.", "At Mg1, Mg2 and Mg3, a coarser mesh of k-points may change the gradient by up to a quarter, or by 0.04 × 10²¹ V/m² where it is small."]}, "run_times": {"this_property": ["r²SCAN single point with electric field gradients (10 atoms, 2,352 k-points): 2.7 min on 4 vCPUs (Intel Xeon).", "r²SCAN single point with electric field gradients on a coarser k-mesh as a check (10 atoms, 1,176 k-points): 30 s on 4 vCPUs (Intel Xeon).", "r²SCAN single point (10 atoms, 512 k-points): 26 s on 4 vCPUs (AMD EPYC).", "Together these used 15 vCPU-minutes."]}}